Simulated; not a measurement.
{"formula": "BaCuGe", "space_group": "P2_13", "property": "optical response and colour of a metal", "method": {"name": "r²SCAN", "program": "dft", "known_error": "In our tests on 21 metals, its reflectance near 633 nm missed the measured one by 4 percentage points in the median, but by 19 to 28 in copper, TiN and AuAl₂, and in an earlier test by 38 in VN."}, "notes": ["The spectrum is that of independent particles, without local fields or spin–orbit coupling. The free electrons' damping isn't calculated, but taken as 0.1 eV. The transitions between bands are smeared by 0.1 eV, and their lifetimes, which would smooth peaks and dips, are left out.", "A reflectance is a flat surface's at normal incidence, and the colour is that of its mirror reflection in daylight. They and ε are means over polarisations. The film is free-standing and has that mean ε, and the sunlight is AM1.5G. The sphere is far smaller than the wavelength, and a value for a range is a mean over photon energy. The dip is the lowest clear local minimum from 390 to 750 nm, and its place is only rough.", "r²SCAN puts the filled d bands of Cu too high, so any transitions from them begin too low, in a true metal by some tenths of an eV.", "The lowest plasmon is taken as the first energy at which ε₁ rises through zero with an ε₂ under 2, or under 5 if that zero is sharp. The strongest peak of energy loss can lie far higher."], "structure": {"cell": {"a": 6.71}, "sites": [["Ba", "4a", 0.1228, 0.1228, 0.1228], ["Cu", "4a", 0.3995, 0.3995, 0.3995], ["Ge", "4a", 0.8377, 0.8377, 0.8377]], "relaxed_in": "r²SCAN", "starting_structure": "a calculated one from the Alexandria database"}, "values": {"unscreened_plasma_energy_of_free_electrons_eV": 1.88, "lowest_plasmon_eV": 0.99, "interband_onset_eV": null, "width_of_clear_window_above_plasmon_eV": 0.0, "reflectance_percent": {"450 nm": 49, "550 nm": 51, "633 nm": 44, "650 nm": 44}, "permittivity_at_633_nm": {"ε1": 7.3, "ε2": 16}, "dip_in_reflectance": {"wavelength_nm": 650, "reflectance_percent": 44}, "interband_ε2": {"0.5 eV": 85, "0.75 eV": 20, "1 eV": 4.3, "1.25 eV": 9.9, "1.5 eV": 19, "2 eV": 16, "3 eV": 11, "5 eV": 6.0}, "colour_CIELAB": {"L*": 75, "a*": -3, "b*": 0, "C*": 3}, "sunlight_absorbed_by_an_opaque_piece_percent": 52, "daylight_through_a_10_nm_film_percent": 26, "absorption_of_a_small_sphere_in_water_um2_per_um3": {"400 to 700 nm": 16, "700 to 1350 nm": 6.8}, "mean_interband_ε2_from_800_to_2500_nm": 21}, "ground_state": {"method": "r²SCAN", "program": "dft", "energy_above_hull_meV_per_atom": 41, "magnetic_order": "none"}, "notes_on_the_results": {"notes": ["The mean ε₁ first rises through zero at 0.17 eV, but with an ε₂ of 101 that is too damped to count as a plasmon. The lowest zero that is sharp, or has little loss, is the plasmon at 0.99 eV.", "Up to 8 eV, the mean ε₂ of the transitions between bands has local peaks of 90 at 0.4 eV and 19 at 2.2 eV. It is already over 1 at 0.3 eV, the lowest energy that is looked at, so no onset is given. It is over 1 at the plasmon, so no clear window, in which it would stay under 1, opens there.", "Between 0.5 and 5 eV, a small sphere of it in water absorbs with its most prominent peak at 0.95 eV, where its cross-section for each volume is 21 μm² per μm³ and ε is −3.2 + 4.9i. By 5 eV that cross-section has risen further, to 81. The sphere's plasmon needs ε₁ near −3.5 and a small ε₂."]}, "run_times": {"this_property": ["r²SCAN single point with independent-particle optics (12 atoms, 250 k-points, 192 bands, k·p interpolation between the k-points): 2.3 min on 4 vCPUs (Intel Xeon)."]}}